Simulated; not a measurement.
{"formula": "BaMgBiF", "space_group": "P4/nmm", "property": "point defect", "of": {"defect": "Bi vacancy"}, "method": {"name": "DD-RSH-CAM supercell at one k-point, with the atoms held where r²SCAN+rVV10 left them after a search in PBEsol, and corrected for its size", "program": "VASP 6.6.1, with our DFT code for the band gap and the permittivities, and pydefect 0.10.1 for the correction", "known_error": "Seven anion vacancies' levels were 0.2 eV from measured ones on average."}, "notes": ["Charges from +3 to −3 were calculated, in a supercell of 48 atoms whose images lie 10.4 Å apart. There, at one mean-value k-point, away from Γ, VASP relaxed 20 defect structures with PBEsol, and then, with r²SCAN+rVV10, the best at each charge that the defect held. A relaxation stops, often at its first step in the second functional, once it is predicted to gain under 4 meV more in the first or 8 meV in the second, and that gain is counted. One that runs out of steps may have up to 50 meV left. The size correction (after Kumagai and Oba) uses a static permittivity of 14.4 to 15.7 by axis.", "VASP then ran DD-RSH-CAM on six of the defect's structures and on the perfect cell, with the atoms held. Those are the states that were stable in r²SCAN or might become so, and the hybrid hasn't tested any other charge. The valence-band top is the perfect cell's highest level, moved by r²SCAN's step from its k-point to the true top, and the gap of 1.7 eV is DD-RSH-CAM's by our DFT code. These values leave out spin–orbit coupling, which narrows the ground state's gap by 0.56 eV. DD-RSH-CAM's share of exact exchange falls from 100% at short range to 14% at long range, which is the inverse of the crystal's electronic permittivity, and is half way between at 0.4 Å.", "In our tests on seven alkali halides, DD-RSH-CAM's gap was within 0.45 eV of the measured one in five, and 0.8 and 1.3 eV too wide in the two fluorides. So this gap may be too wide, and levels may lie nearer one edge or both than is given.", "The remaining notes are on the crystal's structure and ground state.", "Without spin–orbit coupling, the gap in r²SCAN+rVV10 of a compound of Pb, Bi or Po can be far wider than the real one, as it is in PbTe and Bi₂Te₃.", "With spin–orbit coupling a gap in r²SCAN+rVV10 is usually too narrow, so it needn't be nearer the real one than the gap without."], "caution": "Some of these results are doubtful; see the notes after them.", "values": {"host_band_gap_eV": 1.71, "stable_charges": [2, 1, 0], "transition_levels": [{"charges": "+2/+1", "above_valence_band_eV": 0.26, "below_conduction_band_eV": 1.45}, {"charges": "+1/0", "above_valence_band_eV": 1.35, "below_conduction_band_eV": 0.36}]}, "structure": {"origin_choice": 2, "cell": {"a": 4.656, "c": 9.748}, "sites": [["Ba", "2c", 0.25, 0.25, 0.3655], ["Mg", "2a", 0.75, 0.25, 0], ["Bi", "2c", 0.25, 0.25, 0.8156], ["F", "2b", 0.75, 0.25, 0.5]], "relaxed_in": "r²SCAN+rVV10", "starting_structure": "a calculated one, made by putting other elements into a structure from the Materials Project or the Crystallography Open Database and relaxing it with the learned potential PET-OMat"}, "ground_state": {"method": "r²SCAN+rVV10", "program": "our DFT code", "energy_above_hull_meV_per_atom": 0, "magnetic_order": "none"}, "notes_on_the_results": {"notes": ["As the Fermi level rises through the gap, the defect's charge goes from +2 to +1, then 0. (+2/+1) lies 0.26 eV above the valence-band top and 1.45 eV below the conduction-band bottom. (+1/0) lies 1.35 eV above the valence-band top and 0.36 eV below the conduction-band bottom. No negative state was found to be stable in the gap (though the crossing (0/−1) lies only 0.05 eV inside the conduction band).", "Counting from the valence-band top, the study from r²SCAN+rVV10's energies, in HSE06's gap of 1.5 eV, has (+2/+1) at 0.07 eV; (+1/0) at 1.14 eV. That puts (+2/+1) 1.43 eV and (+1/0) 0.36 eV below HSE06's conduction-band bottom.", "At a charge of +2, with one unpaired electron and 65% of the atoms' spin on six Bi, its 4 nearest Mg (at first 2.94 Å away) move about 0.1 Å outwards. At a charge of +1, its 4 nearest Mg (at first 2.94 Å away) move about 0.05 Å inwards. At a charge of 0, with one unpaired electron and 53% of the atoms' spin on two Mg and two Bi, its 4 nearest Mg (at first 2.94 Å away) move about 0.15 Å inwards.", "That near the valence-band top, and at so high a charge, (+2/+1) may not lie in the gap at all, given the error of the correction for the cell's size."]}, "run_times": {"this_property": ["Our DFT code, r²SCAN DFPT permittivity and Born charges with their ground state (8 atoms, 100 k-points, 500-point k-mesh for the density and further k-points of its own for the field's response): 41 s on 16 vCPUs (AMD EPYC).", "Our DFT code, RPA@r²SCAN dielectric matrix at one q-point with its ground state (8 atoms, 4 k-points, 882 empty bands, 150 eV screening cutoff): 17 s on 16 vCPUs (AMD EPYC).", "Our DFT code, DD-RSH-CAM single point (8 atoms, 64 k-points): 37 s on 16 vCPUs (AMD EPYC).", "Our DFT code, r²SCAN single point, 2 runs (8 atoms): 9 s (75 k-points) and 16 s (192 k-points) on 4 vCPUs (AMD EPYC).", "Our DFT code, r²SCAN single point with band energies, 2 runs (8 atoms, 75 k-points): 7 s (bands at 3 k-points) and 25 s (bands at 58 k-points) on 4 vCPUs (AMD EPYC).", "Our DFT code, HSE06 single point (8 atoms, 64 k-points): 24 s on 16 vCPUs (AMD EPYC).", "Our DFT code, r²SCAN single point with band energies (8 atoms, 147 k-points, bands at 4 k-points): 11 s on 4 vCPUs (AMD EPYC).", "Our DFT code, r²SCAN DFPT Γ-point phonons, permittivity and Born charges with their ground state (8 atoms, 100 k-points, 500-point k-mesh for the density and further k-points of its own for the field's response): 59 s on 16 vCPUs (AMD EPYC).", "pydefect, finite-size charge corrections, 29 runs: 2 to 3 s each on 4 vCPUs, summing to 65 s.", "Its runs, timed or not, include those on the perfect crystal, and the semilocal search for the defect's structures."]}}